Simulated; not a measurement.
{"formula": "Sr4Ta2O9", "space_group": "P6_3/m", "property": "infrared spectrum", "method": {"name": "r²SCAN, from the harmonic vibrations at Γ and the Born charges", "program": "dft", "known_error": "In our tests of r²SCAN on 200 measured infrared and Raman lines of 41 crystals, half of the frequencies were within 1.6% and nine in ten within 7%, soft ones worst, but no intensity was compared with a measurement."}, "notes": ["By symmetry, the optical modes are 7Ag + 6E1g + 8E2g, seen in Raman spectra alone; 7Au + 8E1u, seen in infrared spectra alone; and 7Bg + 8Bu + 7E2u, seen in neither.", "The lines are at their harmonic, transverse frequencies. Stability away from Γ wasn't calculated. Intensities are areas, averaged over directions and for a mole of the formula as it's written. A relative one has the largest as 100, and is null where symmetry forbids the line. Brackets give the direction of the field that is absorbed. Only the main shares of the kinetic energy are given. A line with no motion named may still stretch bonds.", "The values leave out spin–orbit coupling.", "The remaining notes are on the crystal's structure and ground state.", "In a wide-gap oxide of Ti, V, Nb, Ta, Mo or W, the gap in r²SCAN is typically 0 to 15% below the measured edge of absorption, by our tests."], "values": {"infrared_active_lines": 15, "strongest_line_cm-1": 651, "its_intensity_km_per_mol": 3681, "total_intensity_km_per_mol": 11179, "highest_polar_longitudinal_frequency_cm-1": 802, "lines": [{"frequency_cm-1": 41, "symmetry": "Au (∥ c)", "relative_intensity": 3, "raman_active": false, "kinetic_energy": "Sr 72%, Ta 17%"}, {"frequency_cm-1": 46, "symmetry": "E2u", "relative_intensity": null, "raman_active": false, "kinetic_energy": "Ta 39%, Sr 33%, O 28%", "motion": "turns Ta₂O₉ groups"}, {"frequency_cm-1": 46, "symmetry": "E2g", "relative_intensity": null, "raman_active": true, "kinetic_energy": "Ta 45%, Sr 33%, O 22%", "motion": "shifts Ta₂O₉ groups"}, {"frequency_cm-1": 53, "symmetry": "E1g", "relative_intensity": null, "raman_active": true, "kinetic_energy": "O 41%, Ta 36%, Sr 23%", "motion": "turns Ta₂O₉ groups"}, {"frequency_cm-1": 59, "symmetry": "Bg", "relative_intensity": null, "raman_active": false, "kinetic_energy": "Sr 57%, Ta 30%"}, {"frequency_cm-1": 68, "symmetry": "Bg", "relative_intensity": null, "raman_active": false, "kinetic_energy": "Sr 95%"}, {"frequency_cm-1": 93, "symmetry": "Au (∥ c)", "relative_intensity": 0, "raman_active": false, "kinetic_energy": "Sr 90%"}, {"frequency_cm-1": 101, "symmetry": "Bg", "relative_intensity": null, "raman_active": false, "kinetic_energy": "Ta 51%, Sr 44%"}, {"frequency_cm-1": 105, "symmetry": "E1u (⊥ c)", "relative_intensity": 13, "raman_active": false, "kinetic_energy": "O 52%, Sr 45%"}, {"frequency_cm-1": 110, "symmetry": "E2g", "relative_intensity": null, "raman_active": true, "kinetic_energy": "Sr 55%, O 43%"}, {"frequency_cm-1": 120, "symmetry": "E2u", "relative_intensity": null, "raman_active": false, "kinetic_energy": "Sr 45%, O 43%"}, {"frequency_cm-1": 126, "symmetry": "Ag", "relative_intensity": null, "raman_active": true, "kinetic_energy": "Sr 94%"}, {"frequency_cm-1": 133, "symmetry": "Bu", "relative_intensity": null, "raman_active": false, "kinetic_energy": "Sr 93%"}, {"frequency_cm-1": 139, "symmetry": "E1u (⊥ c)", "relative_intensity": 5, "raman_active": false, "kinetic_energy": "Sr 83%"}, {"frequency_cm-1": 154, "symmetry": "Bu", "relative_intensity": null, "raman_active": false, "kinetic_energy": "Sr 57%, Ta 27%, O 17%"}, {"frequency_cm-1": 156, "symmetry": "E1g", "relative_intensity": null, "raman_active": true, "kinetic_energy": "O 48%, Ta 39%", "motion": "bends Ta₂O₉ groups"}, {"frequency_cm-1": 171, "symmetry": "E2u", "relative_intensity": null, "raman_active": false, "kinetic_energy": "Sr 75%, O 22%"}, {"frequency_cm-1": 173, "symmetry": "E2g", "relative_intensity": null, "raman_active": true, "kinetic_energy": "Sr 71%, O 23%"}, {"frequency_cm-1": 176, "symmetry": "E1u (⊥ c)", "relative_intensity": 3, "raman_active": false, "kinetic_energy": "Sr 88%"}, {"frequency_cm-1": 179, "symmetry": "E1g", "relative_intensity": null, "raman_active": true, "kinetic_energy": "Sr 63%, O 20%, Ta 17%"}, {"frequency_cm-1": 181, "symmetry": "E2u", "relative_intensity": null, "raman_active": false, "kinetic_energy": "Sr 45%, Ta 38%, O 17%"}, {"frequency_cm-1": 186, "symmetry": "Au (∥ c)", "relative_intensity": 6, "raman_active": false, "kinetic_energy": "Sr 88%"}, {"frequency_cm-1": 194, "symmetry": "Ag", "relative_intensity": null, "raman_active": true, "kinetic_energy": "Ta 63%, O 34%", "motion": "bends Ta₂O₉ groups"}, {"frequency_cm-1": 199, "symmetry": "E1u (⊥ c)", "relative_intensity": 17, "raman_active": false, "kinetic_energy": "Sr 39%, O 39%, Ta 22%"}, {"frequency_cm-1": 201, "symmetry": "E2g", "relative_intensity": null, "raman_active": true, "kinetic_energy": "O 41%, Sr 39%, Ta 20%"}, {"frequency_cm-1": 209, "symmetry": "Bu", "relative_intensity": null, "raman_active": false, "kinetic_energy": "O 63%, Sr 22%", "motion": "turns Ta₂O₉ groups"}, {"frequency_cm-1": 239, "symmetry": "Ag", "relative_intensity": null, "raman_active": true, "kinetic_energy": "O 82%, Ta 18%", "motion": "turns Ta₂O₉ groups"}, {"frequency_cm-1": 243, "symmetry": "Bu", "relative_intensity": null, "raman_active": false, "kinetic_energy": "Ta 42%, O 37%, Sr 21%"}, {"frequency_cm-1": 245, "symmetry": "Au (∥ c)", "relative_intensity": 6, "raman_active": false, "kinetic_energy": "O 77%, Ta 18%", "motion": "bends Ta₂O₉ groups"}, {"frequency_cm-1": 275, "symmetry": "Bg", "relative_intensity": null, "raman_active": false, "kinetic_energy": "O 94%", "motion": "bends Ta₂O₉ groups"}, {"frequency_cm-1": 315, "symmetry": "Bu", "relative_intensity": null, "raman_active": false, "kinetic_energy": "O 95%", "motion": "bends Ta₂O₉ groups"}, {"frequency_cm-1": 316, "symmetry": "E2g", "relative_intensity": null, "raman_active": true, "kinetic_energy": "O 82%, Ta 17%", "motion": "stretches Ta–O"}, {"frequency_cm-1": 316, "symmetry": "E1u (⊥ c)", "relative_intensity": 64, "raman_active": false, "kinetic_energy": "O 81%, Ta 18%", "motion": "stretches Ta–O"}, {"frequency_cm-1": 321, "symmetry": "Ag", "relative_intensity": null, "raman_active": true, "kinetic_energy": "O 93%", "motion": "bends Ta₂O₉ groups"}, {"frequency_cm-1": 333, "symmetry": "Au (∥ c)", "relative_intensity": 23, "raman_active": false, "kinetic_energy": "O 92%", "motion": "bends Ta₂O₉ groups"}, {"frequency_cm-1": 342, "symmetry": "E2u", "relative_intensity": null, "raman_active": false, "kinetic_energy": "O 97%", "motion": "bends Ta₂O₉ groups"}, {"frequency_cm-1": 352, "symmetry": "E1g", "relative_intensity": null, "raman_active": true, "kinetic_energy": "O 98%", "motion": "bends Ta₂O₉ groups"}, {"frequency_cm-1": 362, "symmetry": "E1u (⊥ c)", "relative_intensity": 19, "raman_active": false, "kinetic_energy": "O 94%", "motion": "bends Ta₂O₉ groups"}, {"frequency_cm-1": 368, "symmetry": "E2g", "relative_intensity": null, "raman_active": true, "kinetic_energy": "O 95%", "motion": "bends Ta₂O₉ groups"}, {"frequency_cm-1": 373, "symmetry": "Ag", "relative_intensity": null, "raman_active": true, "kinetic_energy": "O 93%", "motion": "bends Ta₂O₉ groups"}, {"frequency_cm-1": 378, "symmetry": "Bg", "relative_intensity": null, "raman_active": false, "kinetic_energy": "O 96%", "motion": "bends Ta₂O₉ groups"}, {"frequency_cm-1": 383, "symmetry": "Bu", "relative_intensity": null, "raman_active": false, "kinetic_energy": "O 91%", "motion": "bends Ta₂O₉ groups"}, {"frequency_cm-1": 454, "symmetry": "E1u (⊥ c)", "relative_intensity": 3, "raman_active": false, "kinetic_energy": "O 100%", "motion": "bends Ta₂O₉ groups"}, {"frequency_cm-1": 455, "symmetry": "E2g", "relative_intensity": null, "raman_active": true, "kinetic_energy": "O 100%", "motion": "bends Ta₂O₉ groups"}, {"frequency_cm-1": 464, "symmetry": "E2u", "relative_intensity": null, "raman_active": false, "kinetic_energy": "O 99%", "motion": "stretches Ta–O antisymmetrically"}, {"frequency_cm-1": 465, "symmetry": "E1g", "relative_intensity": null, "raman_active": true, "kinetic_energy": "O 99%", "motion": "stretches Ta–O antisymmetrically"}, {"frequency_cm-1": 520, "symmetry": "Au (∥ c)", "relative_intensity": 29, "raman_active": false, "kinetic_energy": "O 93%", "motion": "stretches Ta–O"}, {"frequency_cm-1": 543, "symmetry": "Ag", "relative_intensity": null, "raman_active": true, "kinetic_energy": "O 97%", "motion": "stretches Ta–O symmetrically"}, {"frequency_cm-1": 543, "symmetry": "Bu", "relative_intensity": null, "raman_active": false, "kinetic_energy": "O 97%", "motion": "stretches Ta–O symmetrically"}, {"frequency_cm-1": 603, "symmetry": "Bg", "relative_intensity": null, "raman_active": false, "kinetic_energy": "O 91%", "motion": "stretches Ta–O"}, {"frequency_cm-1": 650, "symmetry": "E2u", "relative_intensity": null, "raman_active": false, "kinetic_energy": "O 93%", "motion": "stretches Ta–O antisymmetrically"}, {"frequency_cm-1": 651, "symmetry": "E1u (⊥ c)", "relative_intensity": 100, "raman_active": false, "kinetic_energy": "O 93%", "motion": "stretches Ta–O antisymmetrically"}, {"frequency_cm-1": 658, "symmetry": "E1g", "relative_intensity": null, "raman_active": true, "kinetic_energy": "O 94%", "motion": "stretches Ta–O antisymmetrically"}, {"frequency_cm-1": 658, "symmetry": "E2g", "relative_intensity": null, "raman_active": true, "kinetic_energy": "O 93%", "motion": "stretches Ta–O antisymmetrically"}, {"frequency_cm-1": 774, "symmetry": "Au (∥ c)", "relative_intensity": 12, "raman_active": false, "kinetic_energy": "O 99%", "motion": "stretches Ta–O symmetrically"}, {"frequency_cm-1": 807, "symmetry": "Bg", "relative_intensity": null, "raman_active": false, "kinetic_energy": "O 98%", "motion": "stretches Ta–O symmetrically"}, {"frequency_cm-1": 811, "symmetry": "Bu", "relative_intensity": null, "raman_active": false, "kinetic_energy": "O 97%", "motion": "stretches Ta–O symmetrically"}, {"frequency_cm-1": 815, "symmetry": "Ag", "relative_intensity": null, "raman_active": true, "kinetic_energy": "O 98%", "motion": "stretches Ta–O symmetrically"}]}, "structure": {"cell": {"a": 5.885, "c": 15.69}, "sites": [["Sr", "2a", 0, 0, 0.25], ["Sr", "2b", 0, 0, 0], ["Sr", "4f", "1/3", "2/3", 0.1375], ["Ta", "4f", "1/3", "2/3", 0.6548], ["O", "6h", 0.4495, 0.04, 0.25], ["O", "12i", 0.0823, 0.3506, 0.6029]], "relaxed_in": "r²SCAN", "starting_structure": "a calculated one from the Alexandria database"}, "ground_state": {"method": "r²SCAN", "program": "dft", "energy_above_hull_meV_per_atom": 7, "magnetic_order": "none"}, "notes_on_the_results": {"notes": ["The Born charges, as means over directions and each element's atoms, are 2.59 for Sr, 4.84 for Ta and −2.23 for O.", "The remaining notes are on the crystal's structure and ground state.", "The crystal lies 7 meV per atom above another structure of this formula, one from Alexandria in space group P2_1/c."]}, "run_times": {"this_property": ["r²SCAN DFPT Γ-point phonons, permittivity and Born charges with their ground state (30 atoms, 32 k-points, 32-point k-mesh for the density and further k-points of its own for the field's response): 62 s on 16 vCPUs (AMD EPYC)."]}}